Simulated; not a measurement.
{"formula": "AgIn2AsS2", "space_group": "I-4m2", "property": "point defect", "of": {"defect": "Mn on In's site"}, "method": {"name": "HSE06 supercell at one k-point, with the atoms held where r²SCAN+rVV10 left them after a search in PBEsol, and corrected for its size", "program": "VASP 6.6.1, with our DFT code for the band gap and the permittivities, our DFT code for the step to the valence-band top, and pydefect 0.10.1 for the correction", "known_error": "Twelve levels of V to Ni in five semiconductors, none an oxide or halide, lay 0.2 eV too near the valence band on average and up to 0.75. Any check of this hybrid's levels against measurement, here or in the notes, used r²SCAN's step from the supercell's highest filled level to the valence-band top. None was repeated with the hybrid's own step, which is used here. That step is calculated in our DFT code, and is taken to be the same in VASP."}, "notes": ["Where Mn has a partly filled d or f shell, its levels are less sure, since its structures and spins come from semilocal functionals, and a hybrid too can misplace such a shell.", "Only the nearest neighbours are listed, so longer bonds may be left out.", "The remaining notes are on the crystal's structure and ground state.", "r²SCAN+rVV10 puts Cu's and Ag's filled d levels too high, so such a compound's gap is typically 0.6 to 1.1 eV too narrow, and can close."], "caution": "Some of these results are doubtful; see the notes after them.", "structure": {"cell": {"a": 4.153, "c": 17.762}, "sites": [["Ag", "2a", 0, 0, 0], ["In", "4e", 0, 0, 0.3378], ["As", "2c", 0, 0.5, 0.25], ["S", "4f", 0, 0.5, 0.5826]], "relaxed_in": "r²SCAN+rVV10", "starting_structure": "a calculated one, made by putting other elements into a structure from the Materials Project or the Crystallography Open Database and relaxing it with the learned potential PET-OMat"}, "values": {"host_band_gap_eV": 0.8, "stable_charges": [0, -1], "transition_levels": [{"charges": "0/-1", "above_valence_band_eV": 0.23, "below_conduction_band_eV": 0.57}]}, "ground_state": {"method": "r²SCAN+rVV10", "program": "our DFT code", "energy_above_hull_meV_per_atom": 54, "magnetic_order": "none"}, "notes_on_the_results": {"notes": ["Charges from +4 to −4 were calculated, in a supercell of 54 atoms whose images lie 12.5 Å apart. There, at one mean-value k-point, away from Γ, VASP relaxed 50 defect structures with PBEsol, and then, with r²SCAN+rVV10, the best at each charge that the defect held. A relaxation stops, often at its first step in the second functional, once it is predicted to gain under 4 meV more in the first or 8 meV in the second, and that gain is counted. One that runs out of steps may have up to 50 meV left. The size correction (after Kumagai and Oba) uses a static permittivity of 9.9 to 12.2 by axis, from our DFT code's perturbation theory with r²SCAN. That functional gives this crystal a direct gap of only 0.28 eV, so the permittivity is a rough one, from a coarse k-mesh that avoids the points of high symmetry.", "VASP then ran HSE06 on four of the defect's structures and on the perfect cell, with the atoms held. Those are the states that were stable in r²SCAN or might become so, with any other spin that lay lowest in PBEsol but that neither of the two could hold, and the hybrid hasn't tested any other charge. The valence-band top is the perfect cell's highest level, moved by HSE06's own step from its k-point to the true top, and the gap of 0.8 eV is HSE06's by our DFT code. The step from the perfect cell's highest filled level to the valence-band top is 0.24 eV, by two HSE06 runs in our DFT code on r²SCAN+rVV10's structures: the perfect supercell at its one k-point, and the crystal's own cell on a k-mesh. Having only one k-point shifts that level, usually downwards through the exact exchange, and counting the step from it cancels that error.", "As the Fermi level rises through the gap, the defect's charge goes from 0 to −1. (0/−1) lies 0.23 eV above the valence-band top and 0.57 eV below the conduction-band bottom. No positive state was found to be stable in the gap.", "Counting from the valence-band top, the study from r²SCAN+rVV10's energies, in the same gap, has (0/−1) at 0.53 eV.", "At a charge of 0, with four unpaired electrons and 89% of the atoms' spin on one Mn, it has 2 S at 2.33 Å and 2 As at 2.50 to 2.52 Å, where In had 2 S at 2.51 Å and 2 As at 2.60 Å. At a charge of −1, with five unpaired electrons and 96% of the atoms' spin on one Mn, it has 2 S at 2.37 Å and 2 As at 2.55 Å, where In had 2 S at 2.51 Å and 2 As at 2.60 Å.", "In HSE06 some of the charge is in a band at a charge of +2 and −3, so those are left out."]}, "run_times": {"this_property": ["Our DFT code, r²SCAN single point, 2 runs (6 atoms): 6 s (64 k-points) and 10 s (243 k-points) on 4 vCPUs (Intel Xeon).", "Our DFT code, r²SCAN single point with band energies, 3 runs (6 atoms, 144 k-points): from 9 s (bands at 3 k-points) to 32 s (bands at 87 k-points) on 4 vCPUs, summing to 57 s.", "Our DFT code, HSE06 single point, 2 runs (6 atoms, 147 k-points): 35 to 60 s each on 16 vCPUs (AMD EPYC).", "Our DFT code, HSE06 single point with band energies (6 atoms, 147 k-points, bands at 3 k-points): 84 s on 16 vCPUs (AMD EPYC).", "Our DFT code, r²SCAN single point with band energies (6 atoms, 147 k-points, bands at 4 k-points): 7 s on 4 vCPUs (AMD EPYC).", "Our DFT code, r²SCAN DFPT permittivity and Born charges with their ground state (6 atoms, 64 k-points): 3.4 min on 4 vCPUs (AMD EPYC).", "Our DFT code, r²SCAN DFPT Γ-point phonons with their ground state (6 atoms, 64 k-points): 12 min on 4 vCPUs (AMD EPYC).", "pydefect, finite-size charge corrections, 56 runs: 2 to 3 s each on 4 vCPUs (AMD EPYC), summing to 2.1 min.", "Our DFT code, HSE06 single point of the perfect supercell for the step to the valence-band top (54 atoms, 1 k-point): 42 s on 16 vCPUs (Intel Xeon).", "Our DFT code, HSE06 single point with band edges for the step to the valence-band top (6 atoms, 108 k-points): 20 s on 16 vCPUs (Intel Xeon).", "Its runs, timed or not, include those on the perfect crystal, and the semilocal search for the defect's structures."]}}